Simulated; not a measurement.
{"formula": "LuN", "space_group": "Fm-3m", "property": "relaxed structure and ground state", "method": {"name": "optB86b-vdW", "program": "VASP 6.6.1", "in_general": "The crystal is relaxed with density functional theory in VASP, a plane-wave PAW code, using optB86b-vdW, a nonlocal van der Waals functional, with spin. DFT starts from a learned potential's guess (PET-MAD or PET-OMat) where that lies near the starting structure, and from the starting structure too where the guess goes far. A few collinear magnetic orders are tried wherever a moment survives, and the relaxation keeps the starting symmetry unless such an order lowers it. All this is at 0 K, for perfectly ordered crystals, without zero-point energy, spin–orbit coupling or a Hubbard U. VASP gives the energies, forces and stresses, and our own optimiser moves the atoms and the cell, with the stress corrected for the finite cutoff."}, "values": {"volume_Å3_per_atom": 13.25, "density_g_per_cm3": 11.84, "formation_energy_eV_per_atom": -2.002, "band_gap_eV": 0.0, "magnetic_order": "none"}, "structure": {"cell": {"a": 4.733}, "sites": [["Lu", "4a", 0, 0, 0], ["N", "4b", 0.5, 0.5, 0.5]], "relaxed_in": "optB86b-vdW", "starting_structure": "a measured one from the Crystallography Open Database", "before_relaxation": {"space_group": "Fm-3m", "cell": {"a": 4.766}, "sites": [["Lu", "4a", 0, 0, 0], ["N", "4b", 0.5, 0.5, 0.5]]}}, "measured": ["Measured at an unlisted temperature: a = 4.766 Å (Wyckoff, Crystal Structures, volume 1, 1963; COD 9008670). The relaxed volume is 2.1% smaller."], "notes_on_the_results": {"notes": ["Relaxed LuN: space group Fm-3m, 2 atoms in the primitive cell, 13.25 Å³ per atom, 11.84 g/cm³", "Neighbours: Lu has 6 N at 2.37 Å and 12 Lu at 3.35 Å [LuN₆ octahedron]. N has 6 Lu at 2.37 Å.", "Formation energy: −2.002 eV per atom, from hcp Lu (space group P6_3/mmc) and N₂ molecules.", "Magnetism: no moments. No lower state came from starting with parallel spins.", "Band gap (optB86b-vdW): none, as the valence and conduction bands overlap, by at least 0.17 eV. The density of states at the Fermi level, averaged over about 0.1 eV, is 0.03 per eV per atom."]}, "run_times": {"this_calculation": ["VASP, optB86b-vdW single point, 3 runs (2 atoms, light settings): from 12 s (11×11×11 k-mesh) to 18 s (11×11×11 k-mesh, spin-polarised) on 16 vCPUs, summing to 47 s.", "The learned potential PET-OMat, finite-difference Hessian to precondition DFT's relaxation, 2 runs (2 atoms): 8 to 10 s each on 4 vCPUs (Intel Xeon).", "VASP, optB86b-vdW relaxation, 2 runs (2 atoms, 3 steps): 38 s (12×12×12 k-mesh) and 51 s (16×16×16 k-mesh) on 16 vCPUs (AMD EPYC).", "VASP, optB86b-vdW single point with band energies (2 atoms, 12×12×12 k-mesh, bands at 534 k-points): 38 s on 16 vCPUs (Intel Xeon).", "Together these used 48 vCPU-minutes."]}}